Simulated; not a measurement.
{"formula": "Hf", "space_group": "P6/mmm", "property": "optical response and colour of a metal", "method": {"name": "r²SCAN", "program": "dft", "known_error": "In our tests on 21 metals, its reflectance near 633 nm missed the measured one by 4 percentage points in the median, but by 19 to 28 in copper, TiN and AuAl₂, and in an earlier test by 38 in VN."}, "notes": ["The spectrum is that of independent particles, without local fields or spin–orbit coupling. The free electrons' damping isn't calculated, but taken as 0.1 eV. The transitions between bands are smeared by 0.1 eV, and their lifetimes, which would smooth peaks and dips, are left out.", "A reflectance is a flat surface's at normal incidence, and the colour is that of its mirror reflection in daylight. They and ε are means over polarisations. The film is free-standing and has that mean ε, and the sunlight is AM1.5G. The sphere is far smaller than the wavelength, and a value for a range is a mean over photon energy.", "The lowest plasmon is taken as the first energy at which ε₁ rises through zero with an ε₂ under 2, or under 5 if that zero is sharp. The strongest peak of energy loss can lie far higher. Over 8 eV ε₁ often grazes zero, so the plasmon can be many eV wide, and another zero could have counted. Its energy hasn't been tested against measurement."], "values": {"unscreened_plasma_energy_of_free_electrons_eV": 3.59, "least_unscreened_plasma_energy_over_polarisations_eV": 3.47, "polarisation_of_plasmon_and_onset": "none, as they are those of the mean ε", "lowest_plasmon_eV": 16.91, "interband_onset_eV": null, "reflectance_percent": {"450 nm": 52, "550 nm": 53, "633 nm": 53, "650 nm": 54}, "permittivity_at_633_nm": {"ε1": 3.3, "ε2": 20}, "interband_ε2": {"0.5 eV": 83, "0.75 eV": 52, "1 eV": 33, "1.25 eV": 25, "1.5 eV": 21, "2 eV": 19, "3 eV": 17, "5 eV": 7.9}, "colour_CIELAB": {"L*": 78, "a*": -1, "b*": 0, "C*": 1}, "sunlight_absorbed_by_an_opaque_piece_percent": 43, "daylight_through_a_10_nm_film_percent": 22, "width_of_hyperbolic_range_eV": 0.0, "absorption_of_a_small_sphere_in_water_um2_per_um3": {"400 to 700 nm": 12, "700 to 1350 nm": 5.1}, "mean_interband_ε2_from_800_to_2500_nm": 38}, "structure": {"cell": {"a": 4.974, "c": 3.089}, "sites": [["Hf", "1a", 0, 0, 0], ["Hf", "2d", "1/3", "2/3", 0.5]], "relaxed_in": "r²SCAN", "starting_structure": "a calculated one from the Open Quantum Materials Database"}, "ground_state": {"method": "r²SCAN", "program": "dft", "energy_above_hull_meV_per_atom": 34, "magnetic_order": "none"}, "notes_on_the_results": {"notes": ["The free electrons' plasma energy is 3.59 eV (3.6 across c and 3.5 along c). The mean ε₁ first rises through zero at 1.44 eV, but with an ε₂ of 22 that is too damped to count as a plasmon. The lowest zero that is sharp, or has little loss, is the plasmon at 16.91 eV.", "The mean ε₂ of the transitions between bands is already over 1 at 0.3 eV, the lowest energy that is looked at, so no onset is given. A clear window, in which it stays under 1 just above the plasmon, is looked for only where the plasmon lies under 5 eV.", "At 633 nm, by axis, ε is −3.0 + 22i across c and 16 + 16i along c. Depending on the polarisation, it reflects 58% across c and 45% along c, a contrast of 12 points by the unrounded values.", "The absorption of a small sphere of it in water has no strong, clear peak between 0.5 and 5 eV, but rises to 65 μm² per μm³ by 5 eV. The sphere's plasmon needs ε₁ near −3.5 and a small ε₂.", "From 0.92 eV to 3.43 eV, ε₁ is negative for one polarisation and positive for another. But to count as hyperbolic it has to be larger in size than ε₂ in both, and no such range is 0.05 eV wide. Within that stretch it comes nearest at 1.07 eV, where ε is −14 + 40i across c and 5.0 + 14i along c.", "The remaining notes are on the crystal's structure and ground state.", "Another structure of this formula, a measured one (COD 1539076) in space group P6_3/mmc, lies 34 meV per atom below the crystal."]}, "run_times": {"this_property": ["r²SCAN single point with independent-particle optics (3 atoms, 1,134 k-points, 35 empty bands): 4.9 min on 4 vCPUs (AMD EPYC)."]}}